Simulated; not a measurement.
{"formula": "VNi14Sn", "space_group": "P4/mmm", "property": "relaxed structure and formation energy", "method": {"name": "r²SCAN", "program": "dft", "known_error": "On magnetic metals in our tests, it missed measured formation enthalpies by 0.08 eV per atom and volumes by 2% on average. Its competing phases and elements may have used any of our builds. Put on one zero, their energies agreed within 0.13 meV per atom in nine of ten, but about one magnetic run in fifty ended in another state."}, "notes": ["A learned potential took the relaxation's first steps, and DFT finished it. No distortion of lower symmetry was looked for, except any that an order of spins or orbitals brings, so the crystal may be unstable against one.", "The values with spin–orbit coupling rest on a further run, with no atom moved and the spins started along c. All the others leave it out.", "The hull is built from a list of measured and predicted phases of these elements, in the same method. Most of those were relaxed by a learned potential and then loosely by DFT, which in a few left the potential's cell as it was.", "In our tests the cohesive energies of 22 transition metals missed by 0.4 eV per atom on average, and a compound carries its elements' errors in proportion.", "The states at the Fermi level are averaged over about 0.1 eV.", "A label such as Ni1 counts that element's sites, in the structure's order.", "The formation energy is relative to bcc V, ferromagnetic fcc Ni and grey Sn.", "Our list of phases has no other structure of this formula, so none was compared.", "r²SCAN puts grey tin, the reference for Sn, about 0.1 eV per atom too far below white tin, the metal (against the real difference in Mehl et al., arXiv:2010.07168). So a metal's formation energy can be about 0.1 eV too high for each Sn atom, as our fit to measured intermetallics also finds, with a wide scatter. That changes its energy above the hull only where elemental Sn is a competing phase.", "r²SCAN can give a metal moments that are too large, or that the real one lacks, and can choose the wrong order."], "values": {"formation_energy_eV_per_atom": -0.039, "energy_above_hull_meV_per_atom": 51, "cohesive_energy_eV_per_atom": 4.61, "band_gap_eV": 0.0, "states_at_fermi_level_per_eV_per_atom": 1.14, "unenhanced_sommerfeld_coefficient_mJ_per_K2_per_mol_of_atoms": 2.69, "density_g_per_cm3": 9.22, "volume_Å3_per_atom": 11.16, "magnetic_order": "ferrimagnetic", "kind_of_order_is_decided_in_this_method": true, "net_moment_μB_per_formula_unit": 6.17, "formation_energy_with_spin_orbit_eV_per_atom": -0.038, "band_gap_with_spin_orbit_eV": 0.0, "states_at_fermi_level_with_spin_orbit_per_eV_per_atom": 1.16, "dimensions_of_bonding": 3, "is_polar": false, "nearest_neighbours_Å": {"Ni–Ni": 2.43, "Ni–Sn": 2.52, "V–Ni": 2.52}, "neighbours": {"V": "12 Ni at 2.52 Å [cuboctahedron]", "Ni1 and Ni3": "12 Ni at 2.43 to 2.52 Å [cuboctahedron]", "Ni2": "12 Ni (8 at 2.49 and 4 at 2.52 Å) [cuboctahedron]", "Ni4": "2 V at 2.52 Å, 2 Sn at 2.52 Å and 8 Ni at 2.55 Å [cuboctahedron]", "Ni5": "10 Ni at 2.43 to 2.57 Å, 1 V at 2.52 Å and 1 Sn at 2.58 Å [cuboctahedron]", "Sn": "12 Ni (4 at 2.52 and 8 at 2.58 Å) [cuboctahedron]"}, "shortest_distances_of_other_pairs_Å": {"V–Sn": 3.56}, "lowest_mixture_of_other_formulas": [{"formula": "Ni", "share_of_atoms": 0.594}, {"formula": "VNi3", "space_group": "I4/mmm", "share_of_atoms": 0.25, "formation_energy_eV_per_atom": -0.223, "structure_is_from": "the Materials Project"}, {"formula": "Ni3Sn2", "space_group": "Pnma", "share_of_atoms": 0.156, "formation_energy_eV_per_atom": -0.215, "structure_is_from": "the Materials Project"}], "energy_above_that_mixture_meV_per_atom": 51}, "structure": {"cell": {"a": 5.032, "c": 7.051}, "sites": [["V", "1a", 0, 0, 0], ["Ni", "1b", 0, 0, 0.5], ["Ni", "1d", 0.5, 0.5, 0.5], ["Ni", "2e", 0, 0.5, 0.5], ["Ni", "2f", 0, 0.5, 0], ["Ni", "8r", 0.2442, 0.2442, 0.2593], ["Sn", "1c", 0.5, 0.5, 0]], "relaxed_in": "r²SCAN", "before_relaxation": {"source": "a calculated one from the Alexandria database", "space_group": "P4/mmm", "cell": {"a": 5.096, "c": 7.078}, "sites": [["V", "1a", 0, 0, 0], ["Ni", "1b", 0, 0, 0.5], ["Ni", "1d", 0.5, 0.5, 0.5], ["Ni", "2e", 0, 0.5, 0.5], ["Ni", "2f", 0, 0.5, 0], ["Ni", "8r", 0.2436, 0.2436, 0.2575], ["Sn", "1c", 0.5, 0.5, 0]]}}, "run_times": {"relaxation_and_ground_state": ["The learned potential PET-OMat, first guess at the structure, which DFT may not use (16 atoms): 7 s on 4 vCPUs (AMD EPYC).", "r²SCAN single point (16 atoms, 64 k-points, spin-polarised): 1.8 min on 16 vCPUs (Intel Xeon).", "r²SCAN relaxation (16 atoms, 216 k-points, spin-polarised, 5 steps): 9 s on 16 vCPUs (AMD EPYC).", "r²SCAN single point, 27 runs (16 atoms, 245 k-points, light settings): from 17 s to 95 s (spin-polarised) on 4 vCPUs (Intel Xeon), summing to 23 min.", "r²SCAN single point, 40 runs (16 atoms, spin-polarised): from 10 s to 3.9 min (both of those: 245 k-points, light settings) on 16 vCPUs, summing to 31 min.", "r²SCAN single point with band energies (16 atoms, 1,210 k-points, bands at 138 k-points, spin-polarised): 28 s on 16 vCPUs (AMD EPYC).", "r²SCAN single point with density of states (16 atoms, 108 k-points, 864-point k-mesh for the density of states, spin-polarised): 27 s on 16 vCPUs (Intel Xeon).", "r²SCAN+SOC single point with density of states (16 atoms, 108 k-points, 864-point k-mesh for the density of states): 98 s on 16 vCPUs (Intel Xeon).", "Together these used 11 vCPU-hours."]}}